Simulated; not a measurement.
{"formula": "HfNb3Co8", "space_group": "P3m1", "property": "relaxed structure and formation energy", "method": {"name": "r²SCAN", "program": "dft", "known_error": "On magnetic metals in our tests, it missed measured formation enthalpies by 0.08 eV per atom and volumes by 2% on average. Its competing phases and elements may have used any of our builds. Put on one zero, their energies agreed within 0.13 meV per atom in nine of ten, but about one magnetic run in fifty ended in another state."}, "notes": ["A learned potential took the relaxation's first steps, and DFT finished it. No distortion of lower symmetry was looked for, except any that an order of spins or orbitals brings, so the crystal may be unstable against one.", "The values with spin–orbit coupling rest on a further run, with no atom moved and the spins started along c. All the others leave it out.", "The hull is built from a list of measured and predicted phases of these elements, in the same method. Most of those were relaxed by a learned potential and then loosely by DFT, which in a few left the potential's cell as it was.", "In our tests the cohesive energies of 22 transition metals missed by 0.4 eV per atom on average, and a compound carries its elements' errors in proportion.", "The states at the Fermi level are averaged over about 0.1 eV.", "A label such as Nb1 counts that element's sites, in the structure's order.", "The formation energy is relative to hcp Hf, bcc Nb and ferromagnetic fcc Co (lower in r²SCAN than its usual form).", "Our list of phases has no other structure of this formula, so none was compared.", "r²SCAN puts the magnetic metals Cr, Fe and Co too low in energy beside many of their compounds, so one that has been made can seem unstable, most of all where that element is among its competing phases. In our tests, the formation energies of CoSb, Co₂P, Zr₂Co, HfCo₂, FeGe, FeSi and Cr₃Si lay about 0.1 to 0.2 eV per atom above measured ones, but those of Pt's alloys with Cr or Fe (CrPt₃, FePt, FePt₃ and Fe₃Pt) lay about as far below.", "r²SCAN can give a metal moments that are too large, or that the real one lacks, and can choose the wrong order."], "structure": {"cell": {"a": 4.814, "c": 7.864}, "sites": [["Hf", "1a", 0, 0, 0], ["Nb", "1a", 0, 0, 0.3865], ["Nb", "1b", "1/3", "2/3", 0.4899], ["Nb", "1b", "1/3", "2/3", 0.8597], ["Co", "1c", "2/3", "1/3", 0.4398], ["Co", "1c", "2/3", "1/3", 0.9418], ["Co", "3d", 0.4976, 0.5024, 0.1854], ["Co", "3d", 0.8361, 0.1639, 0.688]], "relaxed_in": "r²SCAN", "before_relaxation": {"source": "a calculated one from the Alexandria database", "space_group": "P3m1", "cell": {"a": 4.808, "c": 7.796}, "sites": [["Hf", "1a", 0, 0, 0], ["Nb", "1a", 0, 0, 0.3798], ["Nb", "1b", "1/3", "2/3", 0.4976], ["Nb", "1b", "1/3", "2/3", 0.8629], ["Co", "1c", "2/3", "1/3", 0.4358], ["Co", "1c", "2/3", "1/3", 0.9381], ["Co", "3d", 0.4974, 0.5026, 0.1872], ["Co", "3d", 0.8348, 0.1652, 0.6857]]}}, "values": {"formation_energy_eV_per_atom": -0.106, "energy_above_hull_meV_per_atom": 43, "cohesive_energy_eV_per_atom": 5.4, "band_gap_eV": 0.0, "states_at_fermi_level_per_eV_per_atom": 0.76, "unenhanced_sommerfeld_coefficient_mJ_per_K2_per_mol_of_atoms": 1.8, "density_g_per_cm3": 9.77, "volume_Å3_per_atom": 13.15, "magnetic_order": "ferromagnetic", "kind_of_order_is_decided_in_this_method": true, "net_moment_μB_per_formula_unit": 12.0, "formation_energy_with_spin_orbit_eV_per_atom": -0.109, "band_gap_with_spin_orbit_eV": 0.0, "states_at_fermi_level_with_spin_orbit_per_eV_per_atom": 0.77, "dimensions_of_bonding": 3, "is_polar": true, "nearest_neighbours_Å": {"Co–Co": 2.37, "Nb–Co": 2.74, "Hf–Co": 2.81}, "neighbours": {"Hf": "12 Co (9 at 2.81 and 3 at 2.82 Å) and 4 Nb (3 at 2.99 and 1 at 3.04 Å)", "Nb1": "12 Co (3 at 2.74, 3 at 2.81 and 6 at 2.88 Å), 3 Nb at 2.90 Å and 1 Hf at 3.04 Å", "Nb2": "12 Co (3 at 2.76, 3 at 2.81 and 6 at 2.87 Å) and 4 Nb (3 at 2.90 and 1 at 2.91 Å)", "Nb3": "12 Co (6 at 2.76, 3 at 2.85 and 3 at 2.90 Å), 1 Nb at 2.91 Å and 3 Hf at 2.99 Å", "Co1": "6 Co (3 at 2.41 and 3 at 2.45 Å) and 6 Nb at 2.81 Å [icosahedron]", "Co2": "6 Co (3 at 2.38 and 3 at 2.45 Å), 3 Hf at 2.82 Å and 3 Nb at 2.85 Å [icosahedron]", "Co3": "6 Co at 2.37 to 2.45 Å, 4 Nb (1 at 2.76, 2 at 2.88 and 1 at 2.90 Å) and 2 Hf at 2.81 Å [icosahedron]", "Co4": "6 Co (2 at 2.37, 1 at 2.41 and 3 at 2.45 Å), 5 Nb (1 at 2.74, 2 at 2.76 and 2 at 2.87 Å) and 1 Hf at 2.81 Å [icosahedron]"}, "lowest_mixture_of_other_formulas": [{"formula": "NbCo", "space_group": "Pm-3m", "share_of_atoms": 0.5, "formation_energy_eV_per_atom": -0.127, "structure_is_from": "the Materials Project"}, {"formula": "Hf6Co23", "space_group": "Fm-3m", "share_of_atoms": 0.403, "formation_energy_eV_per_atom": -0.211, "structure_is_from": "the Materials Project"}, {"formula": "Co", "share_of_atoms": 0.097}], "energy_above_that_mixture_meV_per_atom": 43}, "run_times": {"relaxation_and_ground_state": ["The learned potential PET-OMat, first guess at the structure, which DFT may not use (12 atoms): 5 s on 4 vCPUs (AMD EPYC).", "r²SCAN single point, 11 runs (12 atoms): from 21 s (320 k-points, light settings) to 95 s (320 k-points, spin-polarised, light settings) on 4 vCPUs (Intel Xeon), summing to 10 min.", "r²SCAN single point, 16 runs (spin-polarised): from 17 s (12 atoms, 700 k-points) to 1.8 min (24 atoms, 192 k-points, light settings) on 16 vCPUs, summing to 13 min.", "r²SCAN relaxation, 3 runs (spin-polarised): from 20 s (12 atoms, 288 k-points, 7 steps) to 1.8 min (24 atoms, 144 k-points, 8 steps) on 16 vCPUs, summing to 3.5 min.", "r²SCAN single point with band energies (12 atoms, 800 k-points, bands at 190 k-points, spin-polarised): 73 s on 16 vCPUs (Intel Xeon).", "r²SCAN single point with density of states (12 atoms, 144 k-points, 1,152-point k-mesh for the density of states, spin-polarised): 38 s on 16 vCPUs (Intel Xeon).", "r²SCAN+SOC single point with density of states (12 atoms, 144 k-points, 1,152-point k-mesh for the density of states): 1.8 min on 16 vCPUs (Intel Xeon).", "Together these used 6.1 vCPU-hours."]}}